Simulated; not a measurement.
{"formula": "SrMg2F6", "space_group": "P-31m", "property": "infrared spectrum", "method": {"name": "r²SCAN, from the harmonic vibrations at Γ and the Born charges", "program": "dft", "known_error": "In our tests of r²SCAN on 200 measured infrared and Raman lines of 41 crystals, half of the frequencies were within 1.6% and nine in ten within 7%, soft ones worst, but no intensity was compared with a measurement."}, "notes": ["By symmetry, the optical modes are 2A1g + 4Eg, seen in Raman spectra alone; 3A2u + 4Eu, seen in infrared spectra alone; and A1u + 2A2g, seen in neither.", "Only a few kinds of bond are examined in naming a mode's motion, so it may also stretch others.", "The lines are at their harmonic, transverse frequencies. Stability away from Γ wasn't calculated. Intensities are areas, averaged over directions and for a mole of the formula as it's written. A relative one has the largest as 100, and is null where symmetry forbids the line. Brackets give the direction of the field that is absorbed. Only the main shares of the kinetic energy are given.", "The remaining notes are on the crystal's structure and ground state.", "The gap of a halide in r²SCAN is typically 25 to 35% too narrow, by our tests."], "structure": {"cell": {"a": 5.227, "c": 5.181}, "sites": [["Sr", "1a", 0, 0, 0], ["Mg", "2d", "1/3", "2/3", 0.5], ["F", "6k", 0.3681, 0, 0.2904]], "relaxed_in": "r²SCAN", "starting_structure": "a calculated one from the Alexandria database"}, "values": {"infrared_active_lines": 7, "strongest_line_cm-1": 422, "its_intensity_km_per_mol": 1140, "total_intensity_km_per_mol": 2183, "highest_polar_longitudinal_frequency_cm-1": 579, "lines": [{"frequency_cm-1": 107, "symmetry": "A2u (∥ c)", "relative_intensity": 8, "raman_active": false, "kinetic_energy": "F 65%, Sr 35%"}, {"frequency_cm-1": 140, "symmetry": "Eu (⊥ c)", "relative_intensity": 17, "raman_active": false, "kinetic_energy": "Sr 55%, F 40%"}, {"frequency_cm-1": 148, "symmetry": "Eg", "relative_intensity": null, "raman_active": true, "kinetic_energy": "F 99%"}, {"frequency_cm-1": 214, "symmetry": "A2g", "relative_intensity": null, "raman_active": false, "kinetic_energy": "Mg 65%, F 35%"}, {"frequency_cm-1": 227, "symmetry": "A1g", "relative_intensity": null, "raman_active": true, "kinetic_energy": "F 100%"}, {"frequency_cm-1": 234, "symmetry": "Eu (⊥ c)", "relative_intensity": 1, "raman_active": false, "kinetic_energy": "F 77%, Mg 15%"}, {"frequency_cm-1": 266, "symmetry": "A2u (∥ c)", "relative_intensity": 5, "raman_active": false, "kinetic_energy": "F 60%, Sr 30%"}, {"frequency_cm-1": 304, "symmetry": "Eg", "relative_intensity": null, "raman_active": true, "kinetic_energy": "F 100%", "motion": "stretches Mg–F"}, {"frequency_cm-1": 331, "symmetry": "Eu (⊥ c)", "relative_intensity": 11, "raman_active": false, "kinetic_energy": "F 97%"}, {"frequency_cm-1": 372, "symmetry": "Eg", "relative_intensity": null, "raman_active": true, "kinetic_energy": "F 52%, Mg 48%"}, {"frequency_cm-1": 403, "symmetry": "A1u", "relative_intensity": null, "raman_active": false, "kinetic_energy": "F 100%", "motion": "stretches Mg–F"}, {"frequency_cm-1": 411, "symmetry": "A2g", "relative_intensity": null, "raman_active": false, "kinetic_energy": "F 65%, Mg 35%", "motion": "stretches Mg–F"}, {"frequency_cm-1": 422, "symmetry": "Eu (⊥ c)", "relative_intensity": 100, "raman_active": false, "kinetic_energy": "Mg 59%, F 41%", "motion": "stretches Mg–F"}, {"frequency_cm-1": 453, "symmetry": "A2u (∥ c)", "relative_intensity": 49, "raman_active": false, "kinetic_energy": "Mg 70%, F 29%", "motion": "stretches Mg–F"}, {"frequency_cm-1": 454, "symmetry": "A1g", "relative_intensity": null, "raman_active": true, "kinetic_energy": "F 100%"}, {"frequency_cm-1": 472, "symmetry": "Eg", "relative_intensity": null, "raman_active": true, "kinetic_energy": "Mg 51%, F 49%", "motion": "stretches Mg–F"}]}, "ground_state": {"method": "r²SCAN", "program": "dft", "energy_above_hull_meV_per_atom": 21, "magnetic_order": "none"}, "notes_on_the_results": {"notes": ["The Born charges, as means over directions and each element's atoms, are 2.40 for Sr, 1.96 for Mg and −1.05 for F. A line's dipole needn't follow from the mean Born charges, since their principal values run from −1.32 to −0.80 for F."]}, "run_times": {"this_property": ["r²SCAN DFPT Γ-point phonons, permittivity and Born charges with their ground state (9 atoms, 81 k-points, further k-points of its own for the field's response): 14 s on 16 vCPUs (AMD EPYC)."]}}